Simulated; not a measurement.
{"series": "Hf0.5Zr0.5O2 with 2 Y on cation sites and 2 X on anion sites, in a cell of 32 formula units, stress-free", "what_changes": "the element X", "about": "These values are gathered from the members' own records, and the series may have further members that aren't given here. A pair of members is compared in the methods that have both. The methods disagree on it if two put it in opposite orders, each by more than any stated margin, and it's otherwise too close to tell if one is within that margin. Signs are counted likewise. A percentage is null where the mean size is within the margin. Agreement between methods doesn't show that they're right.", "quantities": [{"quantity": "the monoclinic (P2₁/c) phase's energy over the polar phase's, in meV per formula unit", "methods_and_checks": ["DFT, from structures that the learned potential PET-MAD proposed. Each semilocal functional has its own relaxations, and any other method is a single point on those of r²SCAN+rVV10. The nearest checks against measurements follow, for r²SCAN+rVV10. The tetragonal phase's energy over the monoclinic's at 0 K, against the heats of that change in hot HfO2 and ZrO2: 28% too high on 2 values (mark 30%); the change is 98% off. This missed our marks. Whether the dopants with which one lab found a high remanent polarisation (Y, La, Sr, Ba, Nd, Sm and Er) favour polar over monoclinic HfO2, at 6.25%, more than those with a low one (Al, Ga, In, Mg, Co and Ni): 42 of 42 pairs go the right way. This met our marks. The order within either group wasn't tested. Which way HfO2's phases move with more Y, Sr, Ba, Mg or Ce, against experiment: 5 of 6 go the right way. This met our marks. The wrong one is Mg's."], "members": [{"member": "F", "r²SCAN+rVV10": -30.0, "r²SCAN": -47.0, "PBEsol": -48.2, "LDA": -35.2, "HSE06": -58.7}, {"member": "Cl", "r²SCAN+rVV10": -46.2, "r²SCAN": -58.1, "PBEsol": -59.6, "LDA": -50.9, "HSE06": -66.1}, {"member": "H", "r²SCAN+rVV10": -30.6, "r²SCAN": -47.5, "PBEsol": -48.1, "LDA": -35.7, "HSE06": -59.3}], "agreement": {"margin": 2.0, "all methods": {"on_each_member's_sign": {"agree": 3, "disagree": 0}, "on_each_pair's_order": {"agree": 2, "disagree": 0, "too_close_to_tell": 1}}, "r²SCAN against r²SCAN+rVV10": {"on_each_member's_sign": {"agree": 3, "disagree": 0}, "on_each_pair's_order": {"agree": 2, "disagree": 0, "too_close_to_tell": 1}, "mean_difference": -15.3, "mean_absolute_difference_as_percent_of_the_mean_size": 42.9, "mean_absolute_difference_in_changes_between_members_as_percent_of_their_mean_size": 31.5}, "PBEsol against r²SCAN+rVV10": {"on_each_member's_sign": {"agree": 3, "disagree": 0}, "on_each_pair's_order": {"agree": 2, "disagree": 0, "too_close_to_tell": 1}, "mean_difference": -16.4, "mean_absolute_difference_as_percent_of_the_mean_size": 46.0, "mean_absolute_difference_in_changes_between_members_as_percent_of_their_mean_size": 29.6}, "LDA against r²SCAN+rVV10": {"on_each_member's_sign": {"agree": 3, "disagree": 0}, "on_each_pair's_order": {"agree": 2, "disagree": 0, "too_close_to_tell": 1}, "mean_difference": -5.0, "mean_absolute_difference_as_percent_of_the_mean_size": 14.0, "mean_absolute_difference_in_changes_between_members_as_percent_of_their_mean_size": 3.1}, "HSE06 against r²SCAN+rVV10": {"on_each_member's_sign": {"agree": 3, "disagree": 0}, "on_each_pair's_order": {"agree": 2, "disagree": 0, "too_close_to_tell": 1}, "mean_difference": -25.8, "mean_absolute_difference_as_percent_of_the_mean_size": 72.4, "mean_absolute_difference_in_changes_between_members_as_percent_of_their_mean_size": 54.3}}}, {"quantity": "the tetragonal (P4₂/nmc) phase's energy over the polar phase's, in meV per formula unit", "methods_and_checks": ["DFT, from structures that the learned potential PET-MAD proposed. Each semilocal functional has its own relaxations, and any other method is a single point on those of r²SCAN+rVV10. The nearest checks against measurements follow, for r²SCAN+rVV10. The tetragonal phase's energy over the monoclinic's at 0 K, against the heats of that change in hot HfO2 and ZrO2: 28% too high on 2 values (mark 30%); the change is 98% off. This missed our marks. Whether the dopants with which one lab found a high remanent polarisation (Y, La, Sr, Ba, Nd, Sm and Er) favour polar over monoclinic HfO2, at 6.25%, more than those with a low one (Al, Ga, In, Mg, Co and Ni): 42 of 42 pairs go the right way. This met our marks. The order within either group wasn't tested. Which way HfO2's phases move with more Y, Sr, Ba, Mg or Ce, against experiment: 5 of 6 go the right way. This met our marks. The wrong one is Mg's."], "members": [{"member": "F", "note": "Its own record lists a doubt. Of the Hf and Zr that could have eight bonds in the tetragonal cell, fewer keep them in r²SCAN (57%) than in r²SCAN+rVV10 (87%). So that cell has distorted there, and part of the difference between the functionals is one of structure.", "r²SCAN+rVV10": 48.6, "PBEsol": 45.1, "LDA": 33.7, "HSE06": 49.6}, {"member": "Cl", "note": "Its own record lists a doubt. The cell that is listed as tetragonal is so only on average. It has distorted with the cell's own period, and only 53% of the Hf and Zr that could have eight bonds keep them. An undistorted tetragonal phase would lie higher.", "r²SCAN+rVV10": 30.7, "r²SCAN": 27.9, "PBEsol": 27.4, "LDA": 24.0, "HSE06": 25.7}, {"member": "H", "note": "Its own record lists a doubt. Of the Hf and Zr that could have eight bonds in the tetragonal cell, fewer keep them in r²SCAN (57%) than in r²SCAN+rVV10 (93%). So that cell has distorted there, and part of the difference between the functionals is one of structure.", "r²SCAN+rVV10": 40.0, "PBEsol": 36.6, "LDA": 23.4, "HSE06": 42.1}]}, {"quantity": "the polar phase's gap, in eV", "methods_and_checks": ["DFT, from structures that the learned potential PET-MAD proposed. Each semilocal functional has its own relaxations, and any other method is a single point on those of r²SCAN+rVV10. The gap counts a defect's level. The nearest checks against measurements follow. The HSE06 gap, against a film of Hf0.5Zr0.5O2: 6% too high on 1 value (mark 10%). This met our marks."], "members": [{"member": "F", "r²SCAN+rVV10": 4.58, "r²SCAN": 4.58, "PBEsol": 4.03, "LDA": 4.05, "HSE06": 5.71}, {"member": "Cl", "r²SCAN+rVV10": 4.43, "r²SCAN": 4.43, "PBEsol": 3.9, "LDA": 3.89, "HSE06": 5.53}, {"member": "H", "r²SCAN+rVV10": 4.54, "r²SCAN": 4.54, "PBEsol": 4.0, "LDA": 4.01, "HSE06": 5.66}], "agreement": {"margin": 0.03, "all methods": {"on_each_member's_sign": {"agree": 3, "disagree": 0}, "on_each_pair's_order": {"agree": 2, "disagree": 0, "too_close_to_tell": 1}}, "r²SCAN against r²SCAN+rVV10": {"on_each_member's_sign": {"agree": 3, "disagree": 0}, "on_each_pair's_order": {"agree": 3, "disagree": 0}, "mean_difference": 0.0, "mean_absolute_difference_as_percent_of_the_mean_size": 0.0, "mean_absolute_difference_in_changes_between_members_as_percent_of_their_mean_size": 0.0}, "PBEsol against r²SCAN+rVV10": {"on_each_member's_sign": {"agree": 3, "disagree": 0}, "on_each_pair's_order": {"agree": 2, "disagree": 0, "too_close_to_tell": 1}, "mean_difference": -0.54, "mean_absolute_difference_as_percent_of_the_mean_size": 12.0, "mean_absolute_difference_in_changes_between_members_as_percent_of_their_mean_size": 13.3}, "LDA against r²SCAN+rVV10": {"on_each_member's_sign": {"agree": 3, "disagree": 0}, "on_each_pair's_order": {"agree": 3, "disagree": 0}, "mean_difference": -0.533, "mean_absolute_difference_as_percent_of_the_mean_size": 11.8, "mean_absolute_difference_in_changes_between_members_as_percent_of_their_mean_size": 6.7}, "HSE06 against r²SCAN+rVV10": {"on_each_member's_sign": {"agree": 3, "disagree": 0}, "on_each_pair's_order": {"agree": 3, "disagree": 0}, "mean_difference": 1.12, "mean_absolute_difference_as_percent_of_the_mean_size": 24.7, "mean_absolute_difference_in_changes_between_members_as_percent_of_their_mean_size": 20.0}}}, {"quantity": "the barrier to uniform reversal by the tetragonal structure, in meV per formula unit", "methods_and_checks": ["DFT, from structures that the learned potential PET-MAD proposed. Each semilocal functional has its own relaxations, and any other method is a single point on those of r²SCAN+rVV10. A barrier is its top over the starting state, so it leaves out the larger climb from any lower structure on the way. Barriers have no measured values. The nearest checks against measurements follow, for r²SCAN+rVV10. The steepest slope of a uniform reversal's energy against its polarisation, on the route where it's least, against the coercive fields along c of (111) HfO2 films with Ce, Y or Zr: 7.7 times as large on 5 values (mark 50%). This missed our marks. Films switch by nuclei and moving walls."], "members": [{"member": "F", "r²SCAN+rVV10": 60.8, "r²SCAN": 59.3, "PBEsol": 57.5, "LDA": 55.5, "HSE06": 58.2}, {"member": "Cl", "note": "Its own record lists a doubt. In r²SCAN+rVV10 and LDA the band by the tetragonal structure turns sharply at its highest image, which thus wasn't climbing when the band ended. So that barrier is only that image's height, and may be no saddle's.", "r²SCAN+rVV10": 91.5, "r²SCAN": 82.1, "PBEsol": 83.4, "LDA": 87.6, "HSE06": 79.0}, {"member": "H", "r²SCAN+rVV10": 57.1, "r²SCAN": 56.1, "PBEsol": 54.1, "LDA": 51.9, "HSE06": 55.2}], "agreement": {"margin": 2.0, "all methods": {"on_each_member's_sign": {"agree": 3, "disagree": 0}, "on_each_pair's_order": {"agree": 3, "disagree": 0}}, "r²SCAN against r²SCAN+rVV10": {"on_each_member's_sign": {"agree": 3, "disagree": 0}, "on_each_pair's_order": {"agree": 3, "disagree": 0}, "mean_difference": -3.97, "mean_absolute_difference_as_percent_of_the_mean_size": 5.7, "mean_absolute_difference_in_changes_between_members_as_percent_of_their_mean_size": 24.4}, "PBEsol against r²SCAN+rVV10": {"on_each_member's_sign": {"agree": 3, "disagree": 0}, "on_each_pair's_order": {"agree": 3, "disagree": 0}, "mean_difference": -4.8, "mean_absolute_difference_as_percent_of_the_mean_size": 6.9, "mean_absolute_difference_in_changes_between_members_as_percent_of_their_mean_size": 14.8}, "LDA against r²SCAN+rVV10": {"on_each_member's_sign": {"agree": 3, "disagree": 0}, "on_each_pair's_order": {"agree": 3, "disagree": 0}, "mean_difference": -4.8, "mean_absolute_difference_as_percent_of_the_mean_size": 6.9, "mean_absolute_difference_in_changes_between_members_as_percent_of_their_mean_size": 4.1}, "HSE06 against r²SCAN+rVV10": {"on_each_member's_sign": {"agree": 3, "disagree": 0}, "on_each_pair's_order": {"agree": 3, "disagree": 0}, "mean_difference": -5.67, "mean_absolute_difference_as_percent_of_the_mean_size": 8.1, "mean_absolute_difference_in_changes_between_members_as_percent_of_their_mean_size": 30.8}}}, {"quantity": "the barrier to uniform reversal across the cation planes, in meV per formula unit", "methods_and_checks": ["DFT, from structures that the learned potential PET-MAD proposed. Each semilocal functional has its own relaxations, and any other method is a single point on those of r²SCAN+rVV10. A barrier is its top over the starting state, so it leaves out the larger climb from any lower structure on the way. Barriers have no measured values. The nearest checks against measurements follow, for r²SCAN+rVV10. The steepest slope of a uniform reversal's energy against its polarisation, on the route where it's least, against the coercive fields along c of (111) HfO2 films with Ce, Y or Zr: 7.7 times as large on 5 values (mark 50%). This missed our marks. Films switch by nuclei and moving walls."], "members": [{"member": "F", "r²SCAN+rVV10": 141.2, "r²SCAN": 153.0, "PBEsol": 145.5, "LDA": 143.6, "HSE06": 172.1}, {"member": "Cl", "r²SCAN+rVV10": 126.6, "r²SCAN": 136.5, "PBEsol": 129.0, "LDA": 127.2, "HSE06": 154.1}, {"member": "H", "r²SCAN+rVV10": 141.2, "r²SCAN": 153.3, "PBEsol": 145.0, "LDA": 142.2, "HSE06": 172.2}], "agreement": {"margin": 2.0, "all methods": {"on_each_member's_sign": {"agree": 3, "disagree": 0}, "on_each_pair's_order": {"agree": 2, "disagree": 0, "too_close_to_tell": 1}}, "r²SCAN against r²SCAN+rVV10": {"on_each_member's_sign": {"agree": 3, "disagree": 0}, "on_each_pair's_order": {"agree": 2, "disagree": 0, "too_close_to_tell": 1}, "mean_difference": 11.3, "mean_absolute_difference_as_percent_of_the_mean_size": 8.3, "mean_absolute_difference_in_changes_between_members_as_percent_of_their_mean_size": 15.1}, "PBEsol against r²SCAN+rVV10": {"on_each_member's_sign": {"agree": 3, "disagree": 0}, "on_each_pair's_order": {"agree": 2, "disagree": 0, "too_close_to_tell": 1}, "mean_difference": 3.5, "mean_absolute_difference_as_percent_of_the_mean_size": 2.6, "mean_absolute_difference_in_changes_between_members_as_percent_of_their_mean_size": 13.0}, "LDA against r²SCAN+rVV10": {"on_each_member's_sign": {"agree": 3, "disagree": 0}, "on_each_pair's_order": {"agree": 2, "disagree": 0, "too_close_to_tell": 1}, "mean_difference": 1.33, "mean_absolute_difference_as_percent_of_the_mean_size": 1.0, "mean_absolute_difference_in_changes_between_members_as_percent_of_their_mean_size": 12.3}, "HSE06 against r²SCAN+rVV10": {"on_each_member's_sign": {"agree": 3, "disagree": 0}, "on_each_pair's_order": {"agree": 2, "disagree": 0, "too_close_to_tell": 1}, "mean_difference": 29.8, "mean_absolute_difference_as_percent_of_the_mean_size": 21.9, "mean_absolute_difference_in_changes_between_members_as_percent_of_their_mean_size": 24.0}}}, {"quantity": "the barrier on the lowest free path found, in meV per formula unit", "methods_and_checks": ["DFT, from structures that the learned potential PET-MAD proposed. Each semilocal functional has its own relaxations, and any other method is a single point on those of r²SCAN+rVV10. A barrier is its top over the starting state, so it leaves out the larger climb from any lower structure on the way. On a free path the rows of atoms needn't reverse in step, so its barrier depends on the cell's size. The main method is r²SCAN+rVV10. The other methods have only the saddle that is highest in the main one. Barriers have no measured values. The nearest checks against measurements follow, for r²SCAN+rVV10. The steepest slope of a uniform reversal's energy against its polarisation, on the route where it's least, against the coercive fields along c of (111) HfO2 films with Ce, Y or Zr: 7.7 times as large on 5 values (mark 50%). This missed our marks. Films switch by nuclei and moving walls."], "members": [{"member": "F", "r²SCAN+rVV10": 47.6, "r²SCAN": 52.0, "PBEsol": 47.8, "LDA": 47.1, "HSE06": 57.9}, {"member": "Cl", "r²SCAN+rVV10": 38.2, "r²SCAN": 42.6, "PBEsol": 39.3, "LDA": 38.3, "HSE06": 49.0}, {"member": "H", "r²SCAN+rVV10": 46.2, "r²SCAN": 50.4, "PBEsol": 45.5, "LDA": 44.9, "HSE06": 55.5}], "agreement": {"margin": 2.0, "all methods": {"on_each_member's_sign": {"agree": 3, "disagree": 0}, "on_each_pair's_order": {"agree": 2, "disagree": 0, "too_close_to_tell": 1}}, "r²SCAN against r²SCAN+rVV10": {"on_each_member's_sign": {"agree": 3, "disagree": 0}, "on_each_pair's_order": {"agree": 2, "disagree": 0, "too_close_to_tell": 1}, "mean_difference": 4.33, "mean_absolute_difference_as_percent_of_the_mean_size": 9.8, "mean_absolute_difference_in_changes_between_members_as_percent_of_their_mean_size": 2.1}, "PBEsol against r²SCAN+rVV10": {"on_each_member's_sign": {"agree": 3, "disagree": 0}, "on_each_pair's_order": {"agree": 2, "disagree": 0, "too_close_to_tell": 1}, "mean_difference": 0.2, "mean_absolute_difference_as_percent_of_the_mean_size": 1.5, "mean_absolute_difference_in_changes_between_members_as_percent_of_their_mean_size": 19.1}, "LDA against r²SCAN+rVV10": {"on_each_member's_sign": {"agree": 3, "disagree": 0}, "on_each_pair's_order": {"agree": 2, "disagree": 0, "too_close_to_tell": 1}, "mean_difference": -0.567, "mean_absolute_difference_as_percent_of_the_mean_size": 1.4, "mean_absolute_difference_in_changes_between_members_as_percent_of_their_mean_size": 14.9}, "HSE06 against r²SCAN+rVV10": {"on_each_member's_sign": {"agree": 3, "disagree": 0}, "on_each_pair's_order": {"agree": 2, "disagree": 0, "too_close_to_tell": 1}, "mean_difference": 10.1, "mean_absolute_difference_as_percent_of_the_mean_size": 23.0, "mean_absolute_difference_in_changes_between_members_as_percent_of_their_mean_size": 16.0}}}, {"quantity": "the polarisation that reverses by the tetragonal structure, in μC/cm²", "methods_and_checks": ["DFT, from structures that the learned potential PET-MAD proposed. Each semilocal functional has its own relaxations, and any other method is a single point on those of r²SCAN+rVV10. The nearest checks against measurements follow, for r²SCAN+rVV10. The polarisation by the tetragonal route, against spontaneous ones inferred from Y-doped HfO2 films: 12% off on 3 values (mark 20%). This met our marks. That polarisation, against √3 times the remanent one of (111) HfO2 films with Ce, Y or Zr: 2.1 times as large on 5 values (mark 20%); the changes are 46% off; 2 of 2 go the right way. This missed our marks. A remanent value counts only the part of a film that is polar and switches."], "members": [{"member": "F", "r²SCAN+rVV10": 50.1, "r²SCAN": 48.3, "PBEsol": 50.7, "LDA": 52.7}, {"member": "Cl", "r²SCAN+rVV10": 52.6, "r²SCAN": 50.4, "PBEsol": 52.8, "LDA": 55.1}, {"member": "H", "r²SCAN+rVV10": 49.7, "r²SCAN": 47.9, "PBEsol": 50.3, "LDA": 52.2}], "agreement": {"margin": 0.3, "all methods": {"on_each_member's_sign": {"agree": 3, "disagree": 0}, "on_each_pair's_order": {"agree": 3, "disagree": 0}}, "r²SCAN against r²SCAN+rVV10": {"on_each_member's_sign": {"agree": 3, "disagree": 0}, "on_each_pair's_order": {"agree": 3, "disagree": 0}, "mean_difference": -1.93, "mean_absolute_difference_as_percent_of_the_mean_size": 3.8, "mean_absolute_difference_in_changes_between_members_as_percent_of_their_mean_size": 13.8}, "PBEsol against r²SCAN+rVV10": {"on_each_member's_sign": {"agree": 3, "disagree": 0}, "on_each_pair's_order": {"agree": 3, "disagree": 0}, "mean_difference": 0.467, "mean_absolute_difference_as_percent_of_the_mean_size": 0.9, "mean_absolute_difference_in_changes_between_members_as_percent_of_their_mean_size": 13.8}, "LDA against r²SCAN+rVV10": {"on_each_member's_sign": {"agree": 3, "disagree": 0}, "on_each_pair's_order": {"agree": 3, "disagree": 0}, "mean_difference": 2.53, "mean_absolute_difference_as_percent_of_the_mean_size": 5.0, "mean_absolute_difference_in_changes_between_members_as_percent_of_their_mean_size": 3.4}}}, {"quantity": "the polarisation that reverses across the cation planes, in μC/cm²", "methods_and_checks": ["DFT, from structures that the learned potential PET-MAD proposed. Each semilocal functional has its own relaxations, and any other method is a single point on those of r²SCAN+rVV10. The nearest checks against measurements follow, for r²SCAN+rVV10. The polarisation by the tetragonal route, against spontaneous ones inferred from Y-doped HfO2 films: 12% off on 3 values (mark 20%). This met our marks. That polarisation, against √3 times the remanent one of (111) HfO2 films with Ce, Y or Zr: 2.1 times as large on 5 values (mark 20%); the changes are 46% off; 2 of 2 go the right way. This missed our marks. A remanent value counts only the part of a film that is polar and switches."], "members": [{"member": "F", "r²SCAN+rVV10": 65.2, "r²SCAN": 66.4, "PBEsol": 65.0, "LDA": 64.9}, {"member": "Cl", "r²SCAN+rVV10": 63.1, "r²SCAN": 64.7, "PBEsol": 63.2, "LDA": 62.8}, {"member": "H", "r²SCAN+rVV10": 66.1, "r²SCAN": 67.3, "PBEsol": 65.9, "LDA": 65.9}], "agreement": {"margin": 0.3, "all methods": {"on_each_member's_sign": {"agree": 3, "disagree": 0}, "on_each_pair's_order": {"agree": 3, "disagree": 0}}, "r²SCAN against r²SCAN+rVV10": {"on_each_member's_sign": {"agree": 3, "disagree": 0}, "on_each_pair's_order": {"agree": 3, "disagree": 0}, "mean_difference": 1.33, "mean_absolute_difference_as_percent_of_the_mean_size": 2.1, "mean_absolute_difference_in_changes_between_members_as_percent_of_their_mean_size": 13.3}, "PBEsol against r²SCAN+rVV10": {"on_each_member's_sign": {"agree": 3, "disagree": 0}, "on_each_pair's_order": {"agree": 3, "disagree": 0}, "mean_difference": -0.1, "mean_absolute_difference_as_percent_of_the_mean_size": 0.3, "mean_absolute_difference_in_changes_between_members_as_percent_of_their_mean_size": 10.0}, "LDA against r²SCAN+rVV10": {"on_each_member's_sign": {"agree": 3, "disagree": 0}, "on_each_pair's_order": {"agree": 3, "disagree": 0}, "mean_difference": -0.267, "mean_absolute_difference_as_percent_of_the_mean_size": 0.4, "mean_absolute_difference_in_changes_between_members_as_percent_of_their_mean_size": 3.3}}}]}